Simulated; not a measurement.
{"formula": "NaVTcS3", "space_group": "P-1", "property": "magnetic ground state among collinear orders", "method": {"name": "r²SCAN", "program": "dft", "known_error": "On insulators without a U in our tests, it told rightly whether a magnet has a net moment or is an antiferromagnet in 124 of 135, missed measured ordered moments by 0.4 μB on average, and gave an order to 9 of 22 that really have none. Its competing phases and elements may have used any of our builds. Put on one zero, their energies agreed within 0.13 meV per atom in nine of ten, but about one magnetic run in fifty ended in another state."}, "notes": ["The moments are spins alone, and a site's is that within a sphere whose radius is about 0.4 of its atom's shortest bond."], "caution": "Some of these results are doubtful; see the notes after them.", "structure": {"cell": {"a": 3.383, "b": 7.571, "c": 9.319, "alpha": 67.66, "beta": 88.92, "gamma": 89.79}, "sites": [["Na", "2i", 0.2344, 0.0073, 0.2199], ["V", "2i", 0.2399, 0.5705, 0.0945], ["Tc", "2i", 0.2857, 0.498, 0.6324], ["S", "2i", 0.2169, 0.2906, 0.5061], ["S", "2i", 0.2613, 0.2259, 0.8729], ["S", "2i", 0.2705, 0.6749, 0.8188]], "relaxed_in": "r²SCAN", "starting_structure": "a calculated one from the Alexandria database"}, "values": {"magnetic_order": "antiferromagnetic", "kind_of_order_is_decided_in_this_method": true, "net_moment_μB_per_formula_unit": 0.0, "site_moments_μB": {"V": [1.69, -1.69], "Tc": [0.27, -0.27]}, "list_of_orders": [{"order": "the ground state's order (spins opposed in half of the V–V pairs at 2.83 Å, half at 6.39 Å and half at 7.43 Å)", "energy_meV_per_magnetic_atom": -111}, {"order": "spins opposed in all of the V–V pairs at 2.83 Å, none at 6.39 Å and all at 7.43 Å", "energy_meV_per_magnetic_atom": -75}, {"order": "spins opposed in all of the V–V pairs at 2.83 Å, all at 6.39 Å and all at 7.43 Å", "energy_meV_per_magnetic_atom": -74}, {"order": "spins opposed in all of the V–V pairs at 2.83 Å, none at 6.39 Å and none at 7.43 Å", "energy_meV_per_magnetic_atom": -70}, {"order": "parallel spins", "energy_meV_per_magnetic_atom": 0}]}, "ground_state": {"method": "r²SCAN", "program": "dft", "energy_above_hull_meV_per_atom": 74}, "notes_on_the_results": {"notes": ["By their coarse meshes of k-points, the list's energies can be several meV off.", "The crystal's relaxation began in space group P2_1/m with 12 atoms in the primitive cell, and didn't keep that symmetry.", "Spins are opposed in all of the V–V pairs at 2.90 Å and in none at 2.94 Å. The spins form alternating (102) layers, 2.7 Å apart.", "This is the lowest state found from 17 collinear starts. The list's distances and energies, per V, are from rougher runs with fewer k-points, on one structure from earlier in the search, far from the final one. With the two compared states relaxed and with the full k-points, this state lies 80 meV per V below the state whose large V spins are parallel. The list leaves out further states, from +28 up.", "By our own fit to the orders' energies, the couplings compete. So a non-collinear order, which this search leaves out, is likely to be lower.", "Calculated moments can open a gap as narrow as this crystal's in one that is really a metal, as r²SCAN's do in TaSe₂, though a real gap may also be wider."]}}